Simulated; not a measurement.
{"formula": "BiMgVO5", "space_group": "P2_1/c", "property": "surface energy and band edges", "of": {"face": "(1 0 -1)", "termination": "half a plane of O, with half a plane of O at 0.25 Å, O at 0.51 Å, BiMg at 0.70 Å, O at 1.05 Å, V at 1.19 Å, 2 O at 1.36 Å, V at 1.53 Å, O at 1.67 Å, BiMg at 2.02 Å, O at 2.21 Å, 2 O at 2.51 Å, 2 O at 2.75 Å and O at 3.05 Å beneath it as cut"}, "method": {"name": "r²SCAN on a slab, with HSE06 for the band edges that are marked so", "program": "dft", "known_error": "In our tests on ten faces, ionisation energies were on average 0.4 eV off in HSE06 and 0.8 in r²SCAN, and up to 1.1 and 1.7 too low (MgO), and seven faces' affinities 0.3 and 0.4 eV off on average, and up to 0.9 and 1.2; the surface energy is untested."}, "notes": ["The band edges are the crystal's own, and leave out the face's states in the gap.", "The cut isn't flat, but goes round some atoms.", "The cut breaks 6.8 Mg–O (2.03 to 2.11 Å) and 4.6 Bi–O (2.22 to 2.42 Å) bonds per nm², for the two new faces together.", "The slab is bare and stoichiometric. A learned potential (PET-OMat) chose its cut and starting positions, from which r²SCAN relaxed it, with its middle held. A reconstruction may have been missed.", "The remaining notes are on the crystal's structure and ground state.", "With spin–orbit coupling a gap in r²SCAN is usually too narrow, so it needn't be nearer the real one than the gap without."], "caution": "The crystal's structure or ground state is in some doubt; see the notes after the results.", "structure": {"cell": {"a": 5.31, "b": 11.605, "c": 7.847, "beta": 113.03}, "sites": [["Bi", "4e", 0.0656, 0.0947, 0.1796], ["Mg", "4e", 0.4491, 0.079, 0.8236], ["V", "4e", 0.1897, 0.6492, 0.9732], ["O", "4e", 0.1493, 0.1729, 0.6311], ["O", "4e", 0.2373, 0.0261, 0.9837], ["O", "4e", 0.2569, 0.5731, 0.1741], ["O", "4e", 0.2958, 0.5699, 0.8261], ["O", "4e", 0.3261, 0.7145, 0.5155]], "relaxed_in": "r²SCAN", "starting_structure": "a calculated one from the Materials Project", "slab": {"atoms": 128, "thickness_A": 20.3, "surface_cell": {"a": 7.56, "b": 11.61, "gamma": 90.0}}}, "values": {"surface_energy_J_per_m2": 0.7, "ionisation_energy_eV": 7.13, "electron_affinity_eV": 3.66, "ionisation_energy_hse06_eV": 7.65, "electron_affinity_hse06_eV": 3.25, "gap_at_face_eV": 3.22, "filled_surface_states_above_valence_top_eV": 0.14, "empty_surface_states_below_conduction_bottom_eV": 0.11, "tensile_surface_stress_averaged_over_directions_N_per_m": 0.6, "outer_atoms_move_out_from_slab_middle_A": {"O": 0.08}}, "ground_state": {"method": "r²SCAN", "program": "dft", "energy_above_hull_meV_per_atom": 0, "magnetic_order": "none"}, "notes_on_the_results": {"notes": ["The values leave out spin–orbit coupling, which takes the crystal's gap from 3.47 to 3.36 eV, and can move both band edges.", "The remaining notes are on the crystal's structure and ground state.", "Learned potentials relaxed some other structures of this formula and put them higher, and DFT didn't calculate them, so one may still be lower.", "The ground state's band edges weren't searched for again with spin–orbit coupling, so its gap with that may be too wide.", "Without spin–orbit coupling, a wide gap in r²SCAN of an oxide of Bi is typically within about 10% of the measured edge of absorption."]}, "run_times": {"this_property": ["The learned potential PET-OMat, first guess at the structure, which DFT may not use (32 atoms): 9 s on 4 vCPUs (AMD EPYC).", "The learned potential PET-OMat, screening and relaxations of candidate slabs, 3 runs (at most 128 atoms): from 82 s (1 face) to 20 min (15 faces) on 16 vCPUs, summing to 24 min.", "r²SCAN relaxation in a fixed cell, 8 runs (cell with vacuum): from 25 s (64 atoms, 12 k-points, 6 steps) to 2.8 min (160 atoms, 4 k-points, 7 steps) on 16 vCPUs, summing to 10 min.", "r²SCAN single point, 10 runs (cell with vacuum): from 21 s (96 atoms, 4 k-points) to 97 s (128 atoms, 6 k-points) on 16 vCPUs, summing to 9.0 min.", "r²SCAN single point, 5 runs (32 atoms): from 28 s (6 k-points, cell with vacuum) to 43 s (12 k-points, cell with vacuum) on 4 vCPUs (Intel Xeon), summing to 2.9 min.", "r²SCAN single point with band energies, 4 runs (cell with vacuum): from 70 s (64 atoms, 12 k-points, bands at 29 k-points) to 4.1 min (160 atoms, 4 k-points, bands at 12 k-points) on 16 vCPUs, summing to 8.6 min.", "r²SCAN single point with band energies, 2 runs (32 atoms, bands at 1 k-point): 18 s (12 k-points) and 25 s (24 k-points) on 4 vCPUs (Intel Xeon).", "HSE06 single point with band energies (32 atoms, 12 k-points, bands at 5 k-points): 41 s on 16 vCPUs (AMD EPYC).", "HSE06 single point, 4 runs (cell with vacuum): from 2.3 min (32 atoms, 6 k-points) to 7.1 min (96 atoms, 4 k-points) on 16 vCPUs (Intel Xeon), summing to 20 min.", "Together these used 20 vCPU-hours.", "These runs were for 4 cuts of its faces together."]}}